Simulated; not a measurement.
{"formula": "LaAlGeO5", "space_group": "C2/c", "property": "lattice thermal conductivity", "of": {"temperature_K": 300}, "method": {"name": "harmonic phonons by finite displacements in r²SCAN", "program": "Our DFT code for the forces and phonopy 4.13 for the interpolation, with our own scripts for the force constants and sums", "known_error": "In our tests of r²SCAN, 11 of 136 crystals with a measured structure had an imaginary mode, and in 7 crystals whose lowest mode was at 20i to 73i cm⁻¹, VASP's lay within 9 cm⁻¹ of it."}, "notes": ["Wavevectors q are in the reciprocal axes of the conventional cell. After ≡ comes the shortest equivalent one.", "The remaining notes are on the crystal's structure and ground state.", "The gap in r²SCAN is typically 20 to 30% too narrow, by our tests."], "structure": {"cell": {"a": 6.677, "b": 8.913, "c": 6.894, "beta": 110.81}, "sites": [["La", "4e", 0, 0.3269, 0.25], ["Al", "4a", 0, 0, 0], ["Ge", "4e", 0, 0.6869, 0.25], ["O", "4e", 0, 0.0649, 0.25], ["O", "8f", 0.1052, 0.1992, 0.602], ["O", "8f", 0.1866, 0.4305, 0.9308]], "relaxed_in": "r²SCAN", "starting_structure": "a calculated one from the Alexandria database"}, "values": {"conductivity_W_per_m_K": null}, "ground_state": {"method": "r²SCAN", "program": "our DFT code", "energy_above_hull_meV_per_atom": 28, "magnetic_order": "none"}, "notes_on_the_results": {"notes": ["No conductivity was calculated, since the Boltzmann equation needs every phonon to be real.", "There are imaginary modes at 1 of the 6 wavevectors that were calculated. The lowest calculated mode is 11i cm⁻¹ at the zone-boundary point q = (1, 0, 0) ≡ (0, 1, 0). It has 77% of its kinetic energy on La and 11% on O. La moves furthest. So the crystal would probably distort at 0 K, unless zero-point motion prevents it. Heat can make such a structure stable, which harmonic phonons can't show. The interpolation between the waves goes down to 31i cm⁻¹, which may be its own error."]}, "run_times": {"this_property": ["Our DFT code, r²SCAN single point, 31 runs (16 atoms, 4×4×4 k-mesh): 23 to 50 s each on 4 vCPUs (Intel Xeon), summing to 21 min.", "Our DFT code, r²SCAN single point, 92 runs (32 atoms, 32 k-points): 8 to 57 s each on 16 vCPUs, summing to 35 min.", "Our DFT code, r²SCAN DFPT permittivity and Born charges with their ground state (16 atoms, 48 k-points, further k-points of its own for the field's response): 21 s on 16 vCPUs (Intel Xeon).", "phonopy, phonon spectrum and thermal properties from given force constants (16 atoms): 13 s on 4 vCPUs (Intel Xeon).", "phonopy, phonon density of states from given force constants (16 atoms): 4 s on 4 vCPUs (Intel Xeon).", "Together these used 11 vCPU-hours."]}}